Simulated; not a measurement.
{"formula": "K4CdV5O15Cl", "space_group": "P4", "property": "infrared spectrum", "method": {"name": "r²SCAN, from the harmonic vibrations at Γ and the Born charges", "program": "dft", "known_error": "In our tests of r²SCAN on 200 measured infrared and Raman lines of 41 crystals, half of the frequencies were within 1.6% and nine in ten within 7%, soft ones worst, but no intensity was compared with a measurement."}, "notes": ["By symmetry, the optical modes are 16B, seen in Raman spectra alone; and 19A + 20E, seen in both Raman and infrared spectra.", "Only a few kinds of bond are examined in naming a mode's motion, so it may also stretch others.", "The lines are at their harmonic, transverse frequencies. Stability away from Γ wasn't calculated. Intensities are areas, averaged over directions and for a mole of the formula as it's written. A relative one has the largest as 100, and is null where symmetry forbids the line. Brackets give the direction of the field that is absorbed. Only the main shares of the kinetic energy are given.", "The remaining notes are on the crystal's structure and ground state.", "In our tests on thirteen oxides of pentavalent V, the gap in r²SCAN was from 13% narrower than the measured one to 30% wider, and more often wider."], "structure": {"cell": {"a": 9.086, "c": 5.341}, "sites": [["K", "4d", 0.1647, 0.3258, 0], ["Cd", "1a", 0, 0, 0.4142], ["V", "1b", 0.5, 0.5, 0.4506], ["V", "4d", 0.1441, 0.6158, 0.4774], ["O", "1b", 0.5, 0.5, 0.7472], ["O", "2c", 0, 0.5, 0.3564], ["O", "4d", 0.1239, 0.7879, 0.3736], ["O", "4d", 0.1435, 0.6124, 0.7836], ["O", "4d", 0.3074, 0.543, 0.3558], ["Cl", "1a", 0, 0, 0.899]], "relaxed_in": "r²SCAN", "starting_structure": "a measured one from the Crystallography Open Database"}, "values": {"infrared_active_lines": 39, "strongest_line_cm-1": 699, "its_intensity_km_per_mol": 8523, "total_intensity_km_per_mol": 23280, "highest_polar_longitudinal_frequency_cm-1": 1050, "lines": [{"frequency_cm-1": 36, "symmetry": "E (⊥ c)", "relative_intensity": 2, "raman_active": true, "kinetic_energy": "K 48%, O 36%"}, {"frequency_cm-1": 50, "symmetry": "B", "relative_intensity": null, "raman_active": true, "kinetic_energy": "K 92%"}, {"frequency_cm-1": 52, "symmetry": "A (∥ c)", "relative_intensity": 0, "raman_active": true, "kinetic_energy": "Cd 33%, O 30%, K 18%"}, {"frequency_cm-1": 67, "symmetry": "A (∥ c)", "relative_intensity": 0, "raman_active": true, "kinetic_energy": "K 63%, Cd 28%"}, {"frequency_cm-1": 67, "symmetry": "E (⊥ c)", "relative_intensity": 0, "raman_active": true, "kinetic_energy": "O 41%, K 37%, V 19%"}, {"frequency_cm-1": 78, "symmetry": "E (⊥ c)", "relative_intensity": 0, "raman_active": true, "kinetic_energy": "O 46%, V 25%, K 21%"}, {"frequency_cm-1": 81, "symmetry": "B", "relative_intensity": null, "raman_active": true, "kinetic_energy": "O 45%, V 43%"}, {"frequency_cm-1": 85, "symmetry": "A (∥ c)", "relative_intensity": 0, "raman_active": true, "kinetic_energy": "K 38%, O 35%, V 15%"}, {"frequency_cm-1": 94, "symmetry": "E (⊥ c)", "relative_intensity": 2, "raman_active": true, "kinetic_energy": "Cl 59%, O 21%"}, {"frequency_cm-1": 99, "symmetry": "A (∥ c)", "relative_intensity": 1, "raman_active": true, "kinetic_energy": "O 50%, K 35%"}, {"frequency_cm-1": 100, "symmetry": "B", "relative_intensity": null, "raman_active": true, "kinetic_energy": "O 72%, V 21%"}, {"frequency_cm-1": 104, "symmetry": "E (⊥ c)", "relative_intensity": 0, "raman_active": true, "kinetic_energy": "K 54%, Cd 21%, O 19%"}, {"frequency_cm-1": 108, "symmetry": "B", "relative_intensity": null, "raman_active": true, "kinetic_energy": "K 95%"}, {"frequency_cm-1": 111, "symmetry": "A (∥ c)", "relative_intensity": 0, "raman_active": true, "kinetic_energy": "K 57%, O 36%"}, {"frequency_cm-1": 111, "symmetry": "E (⊥ c)", "relative_intensity": 2, "raman_active": true, "kinetic_energy": "K 50%, O 30%"}, {"frequency_cm-1": 126, "symmetry": "E (⊥ c)", "relative_intensity": 0, "raman_active": true, "kinetic_energy": "O 38%, Cd 27%"}, {"frequency_cm-1": 130, "symmetry": "B", "relative_intensity": null, "raman_active": true, "kinetic_energy": "K 70%, O 24%"}, {"frequency_cm-1": 136, "symmetry": "A (∥ c)", "relative_intensity": 2, "raman_active": true, "kinetic_energy": "O 49%, K 36%, V 15%"}, {"frequency_cm-1": 145, "symmetry": "E (⊥ c)", "relative_intensity": 1, "raman_active": true, "kinetic_energy": "K 47%, O 33%"}, {"frequency_cm-1": 152, "symmetry": "B", "relative_intensity": null, "raman_active": true, "kinetic_energy": "O 69%, K 21%"}, {"frequency_cm-1": 155, "symmetry": "A (∥ c)", "relative_intensity": 1, "raman_active": true, "kinetic_energy": "O 69%, K 23%"}, {"frequency_cm-1": 192, "symmetry": "E (⊥ c)", "relative_intensity": 3, "raman_active": true, "kinetic_energy": "O 62%, V 25%"}, {"frequency_cm-1": 198, "symmetry": "A (∥ c)", "relative_intensity": 0, "raman_active": true, "kinetic_energy": "O 70%, V 18%"}, {"frequency_cm-1": 207, "symmetry": "A (∥ c)", "relative_intensity": 0, "raman_active": true, "kinetic_energy": "O 53%, V 45%"}, {"frequency_cm-1": 222, "symmetry": "E (⊥ c)", "relative_intensity": 4, "raman_active": true, "kinetic_energy": "O 86%"}, {"frequency_cm-1": 231, "symmetry": "A (∥ c)", "relative_intensity": 0, "raman_active": true, "kinetic_energy": "Cl 79%"}, {"frequency_cm-1": 231, "symmetry": "B", "relative_intensity": null, "raman_active": true, "kinetic_energy": "O 84%"}, {"frequency_cm-1": 254, "symmetry": "B", "relative_intensity": null, "raman_active": true, "kinetic_energy": "O 70%, V 30%"}, {"frequency_cm-1": 257, "symmetry": "E (⊥ c)", "relative_intensity": 4, "raman_active": true, "kinetic_energy": "O 80%"}, {"frequency_cm-1": 311, "symmetry": "B", "relative_intensity": null, "raman_active": true, "kinetic_energy": "O 92%"}, {"frequency_cm-1": 320, "symmetry": "A (∥ c)", "relative_intensity": 0, "raman_active": true, "kinetic_energy": "O 69%, V 31%"}, {"frequency_cm-1": 321, "symmetry": "E (⊥ c)", "relative_intensity": 12, "raman_active": true, "kinetic_energy": "O 75%, V 24%"}, {"frequency_cm-1": 347, "symmetry": "E (⊥ c)", "relative_intensity": 0, "raman_active": true, "kinetic_energy": "O 82%, V 18%"}, {"frequency_cm-1": 355, "symmetry": "B", "relative_intensity": null, "raman_active": true, "kinetic_energy": "O 92%"}, {"frequency_cm-1": 357, "symmetry": "A (∥ c)", "relative_intensity": 0, "raman_active": true, "kinetic_energy": "O 76%, V 24%"}, {"frequency_cm-1": 358, "symmetry": "E (⊥ c)", "relative_intensity": 0, "raman_active": true, "kinetic_energy": "O 86%"}, {"frequency_cm-1": 363, "symmetry": "A (∥ c)", "relative_intensity": 0, "raman_active": true, "kinetic_energy": "O 89%"}, {"frequency_cm-1": 372, "symmetry": "E (⊥ c)", "relative_intensity": 11, "raman_active": true, "kinetic_energy": "O 75%, V 24%"}, {"frequency_cm-1": 411, "symmetry": "B", "relative_intensity": null, "raman_active": true, "kinetic_energy": "O 96%"}, {"frequency_cm-1": 418, "symmetry": "B", "relative_intensity": null, "raman_active": true, "kinetic_energy": "O 77%, V 23%"}, {"frequency_cm-1": 470, "symmetry": "E (⊥ c)", "relative_intensity": 34, "raman_active": true, "kinetic_energy": "O 53%, V 46%", "motion": "stretches V–O"}, {"frequency_cm-1": 488, "symmetry": "A (∥ c)", "relative_intensity": 2, "raman_active": true, "kinetic_energy": "O 69%, V 31%"}, {"frequency_cm-1": 537, "symmetry": "A (∥ c)", "relative_intensity": 0, "raman_active": true, "kinetic_energy": "V 53%, O 47%"}, {"frequency_cm-1": 543, "symmetry": "B", "relative_intensity": null, "raman_active": true, "kinetic_energy": "O 50%, V 50%"}, {"frequency_cm-1": 699, "symmetry": "E (⊥ c)", "relative_intensity": 100, "raman_active": true, "kinetic_energy": "O 71%, V 29%", "motion": "stretches V–O"}, {"frequency_cm-1": 728, "symmetry": "B", "relative_intensity": null, "raman_active": true, "kinetic_energy": "O 68%, V 32%", "motion": "stretches V–O"}, {"frequency_cm-1": 845, "symmetry": "E (⊥ c)", "relative_intensity": 49, "raman_active": true, "kinetic_energy": "O 74%, V 26%", "motion": "stretches V–O"}, {"frequency_cm-1": 911, "symmetry": "B", "relative_intensity": null, "raman_active": true, "kinetic_energy": "O 73%, V 27%", "motion": "stretches V–O"}, {"frequency_cm-1": 912, "symmetry": "E (⊥ c)", "relative_intensity": 12, "raman_active": true, "kinetic_energy": "O 76%, V 24%", "motion": "stretches V–O"}, {"frequency_cm-1": 934, "symmetry": "A (∥ c)", "relative_intensity": 5, "raman_active": true, "kinetic_energy": "O 80%, V 20%", "motion": "stretches V–O"}, {"frequency_cm-1": 947, "symmetry": "E (⊥ c)", "relative_intensity": 0, "raman_active": true, "kinetic_energy": "O 85%", "motion": "stretches V–O"}, {"frequency_cm-1": 955, "symmetry": "B", "relative_intensity": null, "raman_active": true, "kinetic_energy": "O 80%, V 20%", "motion": "stretches V–O"}, {"frequency_cm-1": 959, "symmetry": "A (∥ c)", "relative_intensity": 15, "raman_active": true, "kinetic_energy": "O 79%, V 21%", "motion": "stretches V–O"}, {"frequency_cm-1": 964, "symmetry": "A (∥ c)", "relative_intensity": 1, "raman_active": true, "kinetic_energy": "O 75%, V 25%", "motion": "stretches V–O"}, {"frequency_cm-1": 1037, "symmetry": "A (∥ c)", "relative_intensity": 5, "raman_active": true, "kinetic_energy": "O 76%, V 24%", "motion": "stretches V–O"}]}, "ground_state": {"method": "r²SCAN", "program": "dft", "energy_above_hull_meV_per_atom": 0, "magnetic_order": "none"}, "notes_on_the_results": {"notes": ["The Born charges, as means over directions and each element's atoms, are 1.24 for K, 2.93 for Cd, 4.16 for V, −1.83 for O and −1.21 for Cl. A line's dipole needn't follow from the mean Born charges, since their principal values run from 2.17 to 7.47 for V, from −5.64 to −0.58 for O and from −1.74 to −0.95 for Cl."]}, "run_times": {"this_property": ["r²SCAN DFPT Γ-point phonons, permittivity and Born charges with their ground state (26 atoms, 45 k-points, further k-points of its own for the field's response): 2.2 min on 16 vCPUs (Intel Xeon)."]}}